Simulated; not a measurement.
{"formula": "C24H20N4", "space_group": "I-42m", "property": "refractive index and optical absorption", "method": {"name": "r²SCAN+rVV10 by independent particles, moved to HSE06's gap, without excitons, local fields, phonons or spin–orbit coupling", "program": "dft", "known_error": "In our tests on three crystals of molecules or rare-gas atoms the refractive index was 6 to 9% too high, partly because their relaxed cells are denser than the measured ones."}, "notes": ["Local fields, which are strong in a molecule or a molecular ion, would lower the index most along its bonds, and can halve the birefringence.", "The onsets rest on HSE06's gap, which is too narrow in such crystals, and leave out excitons, which lower a real edge and so take back much of that error, or reverse it. In our two tests, that gap lay 0.3 and 0.4 eV above the measured edge of absorption.", "Coordinates of k are in the reciprocal axes of the conventional cell.", "The remaining notes are on the crystal's structure and ground state.", "In a crystal of molecules, the gap in r²SCAN+rVV10 was typically 35 to 45% narrower than by G₀W₀ in our tests."], "values": {"refractive_index_at_long_wavelengths": 1.82, "electronic_permittivity": 3.33, "refractive_index_at_589_nm": 1.88, "refractive_index_at_589_nm_by_polarisation": {"across c": 1.74, "along c": 2.14}, "birefringence_at_long_wavelengths": 0.351, "birefringence_at_589_nm": 0.408, "abbe_number": 19, "onset_of_direct_absorption_at_1_per_μm_eV": 3.96, "onset_above_band_gap_eV": 0.06, "onset_of_direct_absorption_at_10_per_μm_eV": 4.45, "direct_absorption_at_589_nm_per_μm": 0, "efficiency_of_an_ideal_solar_cell_0.5_μm_thick_by_direct_absorption_percent": 0.0}, "structure": {"cell": {"a": 7.122, "c": 17.276}, "sites": [["C", "8f", 0.2462, 0, 0], ["C", "8i", 0.0699, 0.0699, 0.3963], ["C", "8i", 0.0707, 0.0707, 0.1159], ["C", "8i", 0.071, 0.071, 0.2561], ["C", "8i", 0.1391, 0.1391, 0.3278], ["C", "8i", 0.1393, 0.1393, 0.1846], ["H", "8i", 0.1223, 0.1223, 0.4511], ["H", "8i", 0.2469, 0.2469, 0.1835], ["H", "8i", 0.2469, 0.2469, 0.3273], ["H", "16j", 0.0722, 0.336, 0.9582], ["N", "8i", 0.1408, 0.1408, 0.0439]], "relaxed_in": "r²SCAN+rVV10", "starting_structure": "a measured one from the Crystallography Open Database"}, "ground_state": {"method": "r²SCAN+rVV10", "program": "dft", "energy_above_hull_meV_per_atom": 202, "magnetic_order": "none"}, "notes_on_the_results": {"notes": ["Every transition is moved up by 1.06 eV, which makes the least direct gap 3.95 eV, as in HSE06. The band gap in HSE06 is 3.90 eV, and without phonons nothing is absorbed between the two.", "The transition across r²SCAN+rVV10's least direct gap, at the zone-boundary point k = (0.5, 0.5, 0), is forbidden or nearly so: its Kane energy 2|p|²/m is under 0.01 eV. The first transition at that point whose mean Kane energy is 1 eV or more lies 0.63 eV higher.", "The polarisations' onsets lie close together: their spread, from where one reaches 1 per μm to where all do, is 0.02 eV.", "Up to 11 eV, the mean ε₂, smoothed by 0.1 eV, has peaks of 4.3 at 4.7 eV, 9.5 at 5.5 eV, 1.6 at 6.3 eV and 2.7 at 7.8 eV."]}, "run_times": {"this_property": ["HSE06 single point with band energies (48 atoms, 32 k-points, bands at 2 k-points): 42 s on 16 vCPUs (AMD EPYC).", "r²SCAN+rVV10 single point with independent-particle optics (48 atoms, 36 k-points, 18-point k-mesh for the optics, 179 bands, k·p interpolation between the k-points): 57 s on 4 vCPUs (AMD EPYC).", "r²SCAN+rVV10 single point with independent-particle optics (48 atoms, 36 k-points, 1 k-point for the optics, 66 empty bands): 23 s on 16 vCPUs (AMD EPYC).", "Together these used 21 vCPU-minutes."]}}